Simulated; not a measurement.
{"formula": "ZrP2O7", "space_group": "Pnnm", "property": "point defect", "of": {"defect": "C on O's site", "site": ["O", "2c", 0, 0.5, 0]}, "method": {"name": "HSE06 supercell at one k-point, with the atoms held where r²SCAN left them after a search in PBEsol, and corrected for its size", "program": "VASP 6.6.1, with our DFT code for the band gap and the permittivities, and pydefect 0.10.1 for the correction"}, "notes": ["Each charge's spin was chosen at a k-point that splits degenerate levels, and in PBEsol unless another came close there, so a higher one may be the true one. Only the nearest neighbours are listed, so longer bonds may be left out.", "The remaining notes are on the crystal's structure and ground state.", "A real form can lie above another if it is made at high pressure or temperature. DFT can also misrank two forms, as r²SCAN puts rutile above anatase, and hcp Co above bcc.", "The gap in r²SCAN is typically 20 to 30% too narrow, by our tests."], "caution": "Some of these results are doubtful; see the notes after them.", "values": {"host_band_gap_eV": 6.07, "stable_charges": [2, 0, -1, -2], "further_charges_may_be_stable": true, "transition_levels": [{"charges": "+2/0", "above_valence_band_eV": 2.29, "below_conduction_band_eV": 3.78}, {"charges": "0/-1", "above_valence_band_eV": 3.83, "below_conduction_band_eV": 2.24}, {"charges": "-1/-2", "above_valence_band_eV": 4.84, "below_conduction_band_eV": 1.23}]}, "structure": {"cell": {"a": 6.797, "b": 8.482, "c": 5.442}, "sites": [["Zr", "2a", 0, 0, 0], ["P", "4g", 0.1889, 0.3932, 0], ["O", "2c", 0, 0.5, 0], ["O", "4g", 0.1189, 0.2242, 0], ["O", "8h", 0.198, 0.933, 0.2691]], "relaxed_in": "r²SCAN", "starting_structure": "a measured one from the Crystallography Open Database"}, "ground_state": {"method": "r²SCAN", "program": "our DFT code", "energy_above_hull_meV_per_atom": 19, "magnetic_order": "none"}, "notes_on_the_results": {"notes": ["The perfect crystal gains by a distortion that a defect or a carrier set off in another calculation, so it is probably unstable at 0 K, and these numbers are for the undistorted form.", "Charges from +2 to −2 were calculated, in a supercell of 80 atoms whose images lie 10.9 Å apart. There, at one mean-value k-point, away from Γ, VASP relaxed 20 defect structures with PBEsol, and then, with r²SCAN, the best at each charge that the defect held. A relaxation stops, often at its first step in the second functional, once it is predicted to gain under 4 meV more in the first or 8 meV in the second, and that gain is counted. One that runs out of steps may have up to 50 meV left. The size correction (after Kumagai and Oba) uses a static permittivity of 7.8 to 8.3 by axis. Of three sites it is on the one that is lowest at a charge of −2, by 1.06 and 1.28 eV in PBEsol. Its other charges were started only there, and on another site its levels may differ.", "VASP then ran HSE06 on five of the defect's structures and on the perfect cell, with the atoms held. Those are the states that were stable in r²SCAN or might become so, and the hybrid hasn't tested any other charge. The valence-band top is the perfect cell's highest level, moved by r²SCAN's step from its k-point to the true top, and the gap of 6.1 eV is HSE06's by our DFT code.", "As the Fermi level rises through the gap, the defect's charge goes from +2 to 0, then −1, then −2. (+2/0) lies 2.29 eV above the valence-band top and 3.78 eV below the conduction-band bottom. It takes more than one electron at once, but there the charge +1 lies 0.02 eV higher, so near that a negative U isn't shown. (0/−1) lies 3.83 eV above the valence-band top and 2.24 eV below the conduction-band bottom. (−1/−2) lies 4.84 eV above the valence-band top and 1.23 eV below the conduction-band bottom.", "Counting from the valence-band top, the study from r²SCAN's energies, in the same gap, has (+2/0) at 2.21 eV; (0/−1) at 3.76 eV; (−1/−2) at 5.00 eV.", "At a charge of −2, it has 2 P at 1.58 Å, where O had 2 P at 1.57 Å, and lies 0.3 Å off the site. At a charge of −1, with one unpaired electron and 74% of the atoms' spin on one C, it has 2 P at 1.66 Å, where O had 2 P at 1.57 Å, and lies 0.5 Å off the site. At a charge of 0, with two unpaired electrons and 75% of the atoms' spin on one C, it has 2 P at 1.72 Å, where O had 2 P at 1.57 Å, and lies 0.3 Å off the site. At a charge of +2, it has 1 O at 1.20 Å, where O had 2 P at 1.57 Å (of which 2 P are now 1.82 to 1.88 Å away), and lies 1.1 Å off the site, and 2 O atoms have moved 1.1 to 1.4 Å off their sites.", "HSE06 often makes so wide a gap too narrow, by a few tenths of an eV or, in the widest, by over 2 eV, so levels may lie further from one edge or both than is given, and one just inside the true gap may be missed.", "The remaining notes are on the crystal's structure and ground state.", "Its volume ends 6% larger than in the measured structure from which it began, which is beyond the usual error.", "The crystal lies 19 meV per atom above another structure of this formula, one built by analogy with a form of HfP₂O₇, in space group P2_1/c."], "on_the_method": {"known_error": "Only two deep acceptors' levels were checked, which were 0.06 and 0.13 eV deeper than measured."}}, "run_times": {"this_property": ["Our DFT code, r²SCAN single point (20 atoms, 36 k-points): 9 s on 4 vCPUs (Intel Xeon).", "Our DFT code, HSE06 single point with band energies (20 atoms, 24 k-points, bands at 3 k-points): 65 s on 16 vCPUs (Intel Xeon).", "Our DFT code, r²SCAN single point with band energies (20 atoms, 90 k-points, bands at 4 k-points): 20 s on 4 vCPUs (Intel Xeon).", "Our DFT code, r²SCAN DFPT Γ-point phonons, permittivity and Born charges with their ground state (20 atoms, 36 k-points, further k-points of its own for the field's response): 35 s on 16 vCPUs (AMD EPYC).", "pydefect, finite-size charge corrections, 23 runs: 2 to 3 s each on 4 vCPUs (AMD EPYC), summing to 57 s.", "Its runs, timed or not, include those on the perfect crystal, and the semilocal search for the defect's structures."]}}